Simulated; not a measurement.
{"formula": "K2CaP2O6", "space_group": "C2/m", "property": "orbital make-up of the electronic states", "method": {"name": "r²SCAN, with Löwdin's projections of the states", "program": "our DFT code", "known_error": "In our tests on 61 crystals, our DFT code and VASP agreed within 0.05 eV on a centre and 1 point on a share nine times in ten, but another choice of orbitals often changes a share by 10 to 60% of itself, and typically moves a centre by 0.1 eV, or by 0.3 for an early metal's d and 0.7 for a metal's p."}, "notes": ["Our DFT code projects the states on free atoms' orbitals, made orthogonal by Löwdin's method, and our own script averages over energy, so counts and shares are approximate.", "A shell's centre is the mean energy of the middle 80% of its filled states, over all its element's atoms, and its marks are the means around their 10% and 90% points. Its count includes its share of the bonds, so a formally empty shell has one too.", "What a shell has below the lowest energy that is counted, as in the 2s bands of N, O and F, is left out, so its count can be short.", "Energies are from the valence-band top, and states are counted down to −12 eV, or −17 for K 3p. A shell may have gaps between its marks, so its centre is a mean and needn't be a level. Weight in a distant band can pull a mark far out, and the centre too.", "The shares of the highest filled and the lowest empty state are means over any states that are degenerate with them. Those within 0.3 eV can differ, since a flatter band nearby can outweigh that state.", "The empty d shell of Ca is projected on for the shares, and not for the counts.", "The d shell of Ca is wide enough to take in part of the neighbours' states, so its weight in the filled states can be too high.", "The remaining notes are on the crystal's structure and ground state.", "The gap in r²SCAN is typically 20 to 30% too narrow, by our tests."], "caution": "Some of these results are doubtful; see the notes after them.", "values": {"filled_shells": {"K 3p": {"electrons_per_atom": 6.0, "centre_eV": -11.94, "lower_mark_eV": -12.1, "upper_mark_eV": -11.9}, "P 3p": {"electrons_per_atom": 1.5, "centre_eV": -5.17, "lower_mark_eV": -8.8, "upper_mark_eV": -1.9}, "O 2p": {"electrons_per_atom": 5.1, "centre_eV": -2.83, "lower_mark_eV": -5.7, "upper_mark_eV": -0.9}}, "shares_within_0.3_eV_of_the_valence_band_top_percent": {"O 2p": 69, "P 3p": 11, "Ca 3d": 2, "the rest": 17}, "shares_within_0.3_eV_of_the_conduction_band_bottom_percent": {"P 3p": 10, "O 2p": 5, "Ca 3d": 5, "the rest": 79}, "shares_of_the_highest_filled_state_percent": {"O 2p": 72, "P 3p": 11, "the rest": 17}, "shares_of_the_lowest_empty_state_percent": {"P 3p": 10, "Ca 3d": 5, "O 2p": 4, "the rest": 81}}, "structure": {"cell": {"a": 10.001, "b": 5.751, "c": 6.708, "beta": 122.58}, "sites": [["K", "4i", 0.2147, 0, 0.6943], ["Ca", "2a", 0, 0, 0], ["P", "4i", 0.4555, 0, 0.3116], ["O", "4i", 0.2742, 0, 0.1772], ["O", "8j", 0.0213, 0.2786, 0.2673]], "relaxed_in": "r²SCAN", "starting_structure": "a calculated one from the Alexandria database"}, "ground_state": {"method": "r²SCAN", "program": "our DFT code", "energy_above_hull_meV_per_atom": 0, "magnetic_order": "none"}, "notes_on_the_results": {"notes": ["The highest energy at which K 3p holds most of the states is −11.83 eV, and the next band begins 2.55 eV above that.", "The rest of the states lies in shells that aren't named, such as most elements' outer s, or in no orbital, as between the atoms. At the conduction-band bottom it is so large that the named shells are a poor description. Most metals' empty p shells aren't projected on, so their neighbours' counts and shares take in part of that weight."]}, "run_times": {"this_property": ["Our DFT code, r²SCAN single point with density of states, 2 runs (11 atoms, 6×6×6 k-mesh, 12×12×12 k-mesh for the density of states): 38 s each on 16 vCPUs (Intel Xeon).", "Of these, the runs added for the analysis of the shells (methods run: r²SCAN) used 10 vCPU-minutes.", "Of these, the runs added for the analysis of the band edges (methods run: r²SCAN) used 10 vCPU-minutes.", "A calculation may also rest on runs that weren't added for it."]}}